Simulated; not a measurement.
{"formula": "Rh2VAl", "space_group": "I4/mmm", "property": "Bader charges", "method": {"name": "r²SCAN, with Bader's analysis of the density", "program": "our DFT code", "known_error": "In our tests on over 100 crystals, our DFT code's and VASP's mean charges of an element differed by 0.01 e in the median, and by about 0.3 e at most, in perchlorates, where our DFT code's match a calculation with all the electrons."}, "notes": ["A Bader charge is not an oxidation state: in a salt it's usually smaller, and in an alloy it also counts how the atoms share the space.", "Our own script averages the atoms' charges, and gives any maximum of the density on a bond between two like atoms of a non-metal or metalloid to those atoms.", "Electrons between the atoms, as in an electride, count as an atom's unless the density has a maximum there.", "The remaining notes are on the crystal's structure and ground state.", "r²SCAN can give a metal moments that are too large, or that the real one lacks, and can choose the wrong order."], "structure": {"cell": {"a": 4.031, "c": 6.68}, "sites": [["Rh", "4d", 0, 0.5, 0.25], ["V", "2a", 0, 0, 0], ["Al", "2b", 0, 0, 0.5]], "relaxed_in": "r²SCAN", "starting_structure": "a calculated one from the Alexandria database"}, "values": {"mean_charges_e": {"Rh": -1.53, "V": 1.2, "Al": 1.86}, "mean_basin_volumes_Å3": {"Rh": 19.4, "V": 9.5, "Al": 5.9}}, "ground_state": {"method": "r²SCAN", "program": "our DFT code", "energy_above_hull_meV_per_atom": 46, "magnetic_order": "ferromagnetic"}, "run_times": {"this_property": ["Our DFT code, r²SCAN single point with Bader charges (4 atoms, 4,608 k-points, spin-polarised): 87 s on 4 vCPUs (Intel Xeon)."]}}